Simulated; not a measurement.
{"formula": "Mg23Al30", "space_group": "R-3", "property": "relaxed structure and formation energy", "method": {"name": "r²SCAN", "program": "dft", "known_error": "On alloys and other crystals with few anions or none in our tests, it missed measured formation enthalpies by 0.05 eV per atom and volumes by 1.5% on average. Its competing phases and elements may have used one too. Put on one zero, their energies agreed within 0.13 meV per atom in nine of ten, but about one magnetic run in fifty ended in another state."}, "notes": ["A learned potential took the relaxation's first steps, and DFT finished it. No distortion of lower symmetry was looked for, except any that an order of spins or orbitals brings, so the crystal may be unstable against one.", "The hull is built from a list of measured and predicted phases of these elements, in the same method. Most of those were relaxed by a learned potential and then loosely by DFT, which in a few left the potential's cell as it was.", "The states at the Fermi level are averaged over about 0.1 eV.", "A label such as Mg1 counts that element's sites, in the structure's order.", "The formation energy is relative to hcp Mg and fcc Al.", "Our list of phases has no other structure of this formula, so none was compared."], "structure": {"cell": {"a": 12.675, "c": 21.542}, "sites": [["Mg", "3a", 0, 0, 0], ["Mg", "6c", 0, 0, 0.1639], ["Mg", "6c", 0, 0, 0.4231], ["Mg", "18f", 0.0294, 0.2609, 0.8183], ["Mg", "18f", 0.0438, 0.2628, 0.3753], ["Mg", "18f", 0.0647, 0.5078, 0.6268], ["Al", "18f", 0.0171, 0.1324, 0.7014], ["Al", "18f", 0.0328, 0.2199, 0.2287], ["Al", "18f", 0.0364, 0.2655, 0.6041], ["Al", "18f", 0.0722, 0.221, 0.0961], ["Al", "18f", 0.0889, 0.8519, 0.5016]], "relaxed_in": "r²SCAN", "before_relaxation": {"source": "a calculated one from the Materials Project", "space_group": "R-3", "cell": {"a": 12.793, "c": 21.662}, "sites": [["Mg", "3a", 0, 0, 0], ["Mg", "6c", 0, 0, 0.1619], ["Mg", "6c", 0, 0, 0.4228], ["Mg", "18f", 0.0303, 0.2611, 0.818], ["Mg", "18f", 0.0435, 0.2629, 0.3753], ["Mg", "18f", 0.0649, 0.5081, 0.6264], ["Al", "18f", 0.0164, 0.1323, 0.7019], ["Al", "18f", 0.0319, 0.2191, 0.2279], ["Al", "18f", 0.0356, 0.2657, 0.6045], ["Al", "18f", 0.0735, 0.2215, 0.0955], ["Al", "18f", 0.0894, 0.8526, 0.5018]]}}, "values": {"formation_energy_eV_per_atom": -0.014, "energy_above_hull_meV_per_atom": 1, "cohesive_energy_eV_per_atom": 2.79, "band_gap_eV": 0.0, "states_at_fermi_level_per_eV_per_atom": 0.39, "unenhanced_sommerfeld_coefficient_mJ_per_K2_per_mol_of_atoms": 0.92, "density_g_per_cm3": 2.27, "volume_Å3_per_atom": 18.85, "magnetic_order": "none", "dimensions_of_bonding": 3, "is_polar": false, "nearest_neighbours_Å": {"Al–Al": 2.63, "Mg–Al": 2.81, "Mg–Mg": 3.08}, "neighbours": {"Mg1": "8 Mg (6 at 3.09 and 2 at 3.53 Å) and 6 Al at 3.23 Å", "Mg2": "9 Al (3 at 2.87, 3 at 2.96 and 3 at 3.30 Å) and 4 Mg (3 at 3.16 and 1 at 3.53 Å)", "Mg3": "12 Al at 3.09 to 3.21 Å and 4 Mg (3 at 3.26 and 1 at 3.31 Å)", "Mg4": "9 Al at 2.94 to 3.23 Å and 5 Mg at 3.08 to 3.25 Å", "Mg5": "11 Al at 3.07 to 3.24 Å and 4 Mg (1 at 3.10, 1 at 3.11 and 2 at 3.26 Å)", "Mg6": "7 Al at 2.81 to 3.20 Å and 6 Mg at 3.09 to 3.43 Å", "Al1 and Al3": "5 Al at 2.63 to 2.75 Å and 7 Mg at 2.95 to 3.30 Å [icosahedron]", "Al2": "5 Al at 2.70 to 2.90 Å and 7 Mg at 2.94 to 3.20 Å [icosahedron]", "Al4": "3 Al (1 at 2.71, 1 at 2.73 and 1 at 2.90 Å) and 8 Mg at 2.81 to 3.23 Å", "Al5": "6 Al at 2.63 to 2.75 Å and 6 Mg at 3.09 to 3.17 Å [icosahedron]"}, "lowest_mixture_of_other_formulas": [{"formula": "MgAl2", "space_group": "P6_3/mmc", "share_of_atoms": 0.623, "formation_energy_eV_per_atom": -0.012, "structure_is_from": "the Materials Project"}, {"formula": "Mg3Al2", "space_group": "P4_132", "share_of_atoms": 0.377, "formation_energy_eV_per_atom": -0.018, "structure_is_from": "OQMD"}], "energy_above_that_mixture_meV_per_atom": 1}, "notes_on_the_results": {"notes": ["The relaxed crystal is itself among the listed phases, one from the Materials Project, and the Materials Project or the COD lists a sample in its space group.", "No lower state came from starting with parallel or opposed spins."]}, "run_times": {"relaxation_and_ground_state": ["The learned potential PET-MAD, first guess at the structure, which DFT may not use (53 atoms): 15 s on 4 vCPUs (AMD EPYC).", "r²SCAN single point, 15 runs: from 13 s (53 atoms, 50 k-points, light settings) to 43 s (53 atoms, 50 k-points, spin-polarised, light settings) on 16 vCPUs (AMD EPYC), summing to 7.7 min.", "r²SCAN relaxation (53 atoms, 50 k-points, 4 steps): 21 s on 16 vCPUs (AMD EPYC).", "r²SCAN single point with band energies (53 atoms, 50 k-points, bands at 71 k-points): 59 s on 16 vCPUs (AMD EPYC).", "Together these used 2.4 vCPU-hours."]}}